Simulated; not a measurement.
{"material": "amorphous Si₅₆Ca₃₂Al₁₂ oxide", "nominal_atomic_percent": {"Al": 4.58, "Ca": 12.21, "O": 61.83, "Si": 21.37}, "how_its_cells_were_made": "The learned potential PET-MAD-S 1.6 cooled 6 melts of about 98 atoms (starting temperature 4000 to 4200 K) at 88 to 93 K/ps, with its pressure corrected to DFT's, to 45% of their starting temperature, and then to 300 K in a few ps. VASP, in r²SCAN+rVV10 without spin, then relaxed each glass's atoms and volume at 0 K. Springs kept the hot anions from pairing. So fast a quench leaves more disorder than a real glass has, and the composition may really crystallise or unmix.", "cell": "Number 4 of 6. One cell's values scatter about the glass's.", "atoms_in_the_cell": {"Al": 4, "Ca": 12, "O": 60, "Si": 21}, "structure": {"method": "A learned potential's quench, last relaxed in r²SCAN+rVV10 by our DFT code.", "cubic_cell_side_angstrom": 11.365, "positions_angstrom": {"Al": [[6.87, 3.04, 8.91], [6.88, 4.65, 1.87], [0.18, 9.57, 8.87], [7.72, 1.06, 6.38]], "Ca": [[8.71, 0.13, 9.34], [8.82, 4.5, 6.89], [8.83, 8.04, 8.29], [4.2, 7.67, 0.62], [2.31, 0.72, 6.24], [0.33, 3.92, 5.23], [7.04, 10.04, 2.17], [3.4, 10.03, 3.3], [3.64, 0.35, 0.44], [1.57, 5.53, 11.12], [8.79, 8.76, 11.24], [5.5, 1.86, 3.26]], "O": [[10.39, 2.11, 9.21], [7.92, 11.13, 0.13], [10.71, 10.77, 5.07], [7.64, 4.84, 0.34], [4.81, 8.23, 2.74], [8.81, 6.75, 10.14], [10.03, 4.45, 10.65], [1.52, 2.31, 8.25], [10.2, 2.03, 0.45], [3.32, 5.54, 1.06], [9.53, 3.77, 4.83], [2.83, 3.66, 2.9], [7.04, 1.86, 10.21], [6.31, 8.83, 0.32], [9.08, 0.07, 7.04], [4.33, 0.88, 5.42], [0.03, 7.96, 8.14], [0.35, 9.21, 3.18], [5.36, 7.75, 7.39], [7.66, 2.38, 7.5], [1.14, 6.14, 6.46], [4.69, 6.11, 9.36], [5.82, 0.93, 1.24], [4.63, 8.72, 9.75], [9.23, 9.33, 2.04], [6.55, 11.15, 6.41], [3.14, 1.72, 10.29], [3.53, 5.13, 7.17], [11.09, 1.61, 6.55], [0.31, 10.73, 7.53], [3.41, 7.3, 5.62], [11.06, 11.29, 1.77], [0.9, 3.24, 10.63], [1.43, 9.94, 10.02], [6.66, 6.27, 2.52], [5.95, 7.31, 4.9], [5.78, 10.94, 3.77], [5.53, 11.06, 10.4], [9.72, 1.83, 3.03], [5.26, 3.88, 1.91], [2.73, 9.68, 1.01], [10.97, 4.0, 7.41], [2.09, 7.57, 11.03], [4.31, 5.72, 3.51], [0.07, 8.94, 0.67], [5.26, 3.6, 8.56], [0.81, 2.27, 2.15], [7.77, 1.73, 4.77], [7.64, 3.48, 2.91], [1.93, 10.23, 5.0], [3.17, 1.03, 2.64], [2.85, 7.46, 8.12], [7.9, 4.48, 9.09], [2.85, 4.27, 9.51], [1.66, 2.2, 4.65], [9.77, 6.55, 6.7], [7.27, 9.37, 9.25], [0.08, 8.28, 5.54], [4.61, 9.58, 5.6], [9.93, 9.69, 9.49]], "Si": [[8.52, 5.2, 10.43], [6.62, 0.69, 11.25], [11.23, 7.22, 6.73], [10.6, 0.04, 6.55], [1.6, 9.06, 0.0], [10.77, 9.7, 1.96], [2.69, 6.48, 6.81], [4.87, 8.02, 5.86], [0.48, 9.62, 4.74], [10.65, 2.97, 10.61], [11.29, 2.54, 7.88], [4.17, 4.73, 8.64], [5.45, 6.9, 3.38], [4.38, 7.56, 8.68], [6.03, 9.5, 10.24], [5.38, 11.03, 5.34], [2.15, 2.19, 3.12], [8.68, 2.76, 3.9], [3.92, 4.71, 2.28], [10.78, 1.49, 1.89], [2.19, 2.77, 9.69]]}}, "density": {"method": "The volume that VASP's r²SCAN+rVV10 gave after the learned potential's quench.", "known_error": "It was 4% from the measured density (root mean square) in 45 oxide glasses and dense films.", "g_per_cm3": 2.42}, "thermal_conductivity": {"method": "Calculated by the harmonic theory of Allen and Feldman, in r²SCAN+rVV10 without spin, by our plane-wave PAW DFT code. That relaxed the cell's atoms again at its volume, to 0.003 eV/Å, and found its force constants by perturbation theory, at 500 eV and Γ. They were interpolated to 4×4×4 wavevectors, with the long-ranged forces of the Born charges. A mode's diffusivity sums its couplings to the others by the heat flux, and we gave that sum's delta function a Gaussian's standard deviation of 1.4 meV, which is four spacings of the lower half of the modes. The modes have Bose–Einstein statistics, and the structure is frozen at every temperature. Anharmonicity, the long free paths of sound waves, any electrons' heat and a film's interfaces are left out.", "known_error": "It usually reads low, and it failed its check on films. For about 55 bulk oxide glasses at room temperature, it gave a median 0.8 of the measured value, and 0.65 to 1.1 for eight in ten. About a quarter of those were measured as diffusivities, which we multiplied by our own heat capacities. For 19 oxide and nitride films the median was 0.8 too, but that range was 0.5 to 1.6, and it predicted the changes between one laboratory's films no better than assuming none. In–Zn and In–Ga–Zn oxides read 0.45 to 0.75, and no oxide of Hf or Zr could be checked. Other temperatures are nearly unchecked, and the cold values can be much lower still, as Si₃N₄'s was at 100 K.", "cautions": ["Some of these results are doubtful; see the notes after them."], "at_300_k_w_per_m_k": 0.793, "along_x_y_and_z_at_300_k_w_per_m_k": [0.747, 0.805, 0.826], "by_temperature_w_per_m_k": {"100 K": 0.445, "150 K": 0.589, "200 K": 0.682, "250 K": 0.746, "300 K": 0.793, "400 K": 0.855, "500 K": 0.893, "600 K": 0.918}, "notes_on_the_results": {"cautions": ["In this cell, some interpolated modes away from Γ are imaginary, and are left out."]}}, "dielectric_response": {"method": "Perturbation theory in r²SCAN+rVV10 by our DFT code, on a shifted 2×2×2 mesh, with the ions' part from the harmonic modes at Γ. One soft mode can dominate that part in a cell.", "known_error": "These weren't themselves checked against measurements. In 356 oxide cells both constants were a median 2% above those of a method in VASP, whose static constant erred by about 25% against measured oxides. That one was 1.6 to 1.8 times too high for five of nine films with much La or Zr, and only 0.4 to 0.6 of the four highest measured constants, those of Nb₂O₅, SrTa₂O₆, LaLuO₃ and a bismuth borate.", "electronic_dielectric_constant": 2.36, "static_dielectric_constant": 6.47, "mean_born_charges_e": {"Al": 2.65, "Ca": 2.28, "O": -1.7, "Si": 3.05}}, "run_times": ["r²SCAN+rVV10 relaxation, perturbation theory with a field and Allen–Feldman sums in our DFT code (97 atoms): 414 s on 16 vCPUs (Intel Xeon)."]}